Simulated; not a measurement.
{"formula": "C4H14Br4N2Pb", "space_group": "P-1", "property": "effective masses", "method": {"name": "r²SCAN+rVV10 without spin–orbit coupling or phonons, as the bare bands' conductivity masses, averaged over each edge's carriers at 300 K", "program": "The DFT code and BoltzTraP2 26.3.1", "known_error": "Without spin–orbit coupling, masses in compounds of Tl, Pb, Bi, Po or At can be far off, and in our tests on two lead chalcogenides were about four times the measured ones or more."}, "notes": ["A carrier's mass is the harmonic mean over directions.", "The distance to the next band is the least at one k-point, among the states within 0.1 eV of the edge.", "Spin–orbit coupling on its heavy atoms can change the masses markedly.", "Values are capped at 50 mₑ. A heavier mass is only rough, and the interpolation's noise can make it far too light.", "The remaining notes are on the crystal's structure and ground state.", "Without spin–orbit coupling, the gap in r²SCAN+rVV10 of a halide of Tl or Pb is typically about 10% too narrow.", "With spin–orbit coupling a gap in r²SCAN+rVV10 is usually too narrow, so it needn't be nearer the real one than the gap without."], "structure": {"cell": {"a": 7.983, "b": 8.365, "c": 10.508, "alpha": 78.48, "beta": 70.29, "gamma": 89.08}, "sites": [["N", "2i", 0.0865, 0.4929, 0.7442], ["N", "2i", 0.3509, 0.9966, 0.2641], ["H", "2i", 0.0285, 0.4693, 0.2754], ["H", "2i", 0.0743, 0.3673, 0.7712], ["H", "2i", 0.0918, 0.5397, 0.8263], ["H", "2i", 0.1325, 0.734, 0.5108], ["H", "2i", 0.2127, 0.8001, 0.6296], ["H", "2i", 0.2217, 0.947, 0.2948], ["H", "2i", 0.2583, 0.4647, 0.551], ["H", "2i", 0.3443, 0.1209, 0.2342], ["H", "2i", 0.3631, 0.5318, 0.6574], ["H", "2i", 0.3624, 0.034, 0.4509], ["H", "2i", 0.4268, 0.9515, 0.1797], ["H", "2i", 0.4495, 0.7097, 0.3589], ["H", "2i", 0.4291, -0.0092, 0.6744], ["H", "2i", 0.4734, 0.2394, 0.5163], ["Pb", "1a", 0, 0, 0], ["Pb", "1e", 0.5, 0.5, 0], ["C", "2i", 0.2419, 0.7231, 0.5525], ["C", "2i", 0.2495, 0.5471, 0.6211], ["C", "2i", 0.4202, 0.7817, 0.4395], ["C", "2i", 0.4324, 0.9623, 0.3748], ["Br", "2i", 0.0635, 0.1137, 0.6966], ["Br", "2i", 0.2138, 0.7077, 0.9406], ["Br", "2i", 0.2925, 0.3885, 0.3002], ["Br", "2i", 0.3343, 0.206, 0.9478]], "relaxed_in": "r²SCAN+rVV10", "starting_structure": "a measured one from the Crystallography Open Database"}, "values": {"electron_mass_mₑ": 0.51, "electron_masses_by_direction_mₑ": {"at 2° from [110]": 0.22, "along [1−10]": 0.79, "normal to the ab plane": "over 50"}, "electron_mass_within_layers_mₑ": 0.34, "electron_density_of_states_mass_mₑ": 1.4, "effective_density_of_conduction_states_at_300_K_per_cm3": 4e+19, "conduction_bottom_at": "Γ", "distance_to_the_next_conduction_band_eV": 0.15, "hole_mass_mₑ": 0.59, "hole_masses_by_direction_mₑ": {"at 11° from [110]": 0.47, "at 9° from [1−10]": 0.49, "at 5° from the normal to the ab plane": 1.1}, "hole_mass_within_layers_mₑ": 0.48, "hole_density_of_states_mass_mₑ": 0.58, "effective_density_of_valence_states_at_300_K_per_cm3": 1.1e+19, "valence_top_at": "Γ", "distance_to_the_next_valence_band_eV": 0.73}, "ground_state": {"method": "r²SCAN+rVV10", "program": "dft", "energy_above_hull_meV_per_atom": 49, "magnetic_order": "none"}, "notes_on_the_results": {"notes": ["Electrons, whose edge lies at Γ: 0.22 mₑ at 2° from [110], 0.79 along [1−10] and 560 normal to the ab plane, with a harmonic mean of 0.51. Within the layers the mass runs from 0.22 mₑ at 2° from [110] to 0.79 along [1−10], with a harmonic mean of 0.34. Their density-of-states mass, with all bands and valleys, is 1.35 mₑ. At the edge's own wavevector, the next band lies 0.20 eV higher. Among the states within 0.1 eV of the edge, that vertical distance falls to about 0.15 eV."]}, "run_times": {"this_property": ["r²SCAN+rVV10 single point with band energies, 6 runs (50 atoms, 18 k-points): from 17 s (bands at 50 k-points) to 48 s (bands at 268 k-points) on 16 vCPUs (AMD EPYC), summing to 3.7 min.", "BoltzTraP2, band interpolation and Boltzmann transport (50 atoms, 3 bands, 648 irreducible k-points): 27 s on 4 vCPUs (AMD EPYC).", "Together these used 60 vCPU-minutes."]}}